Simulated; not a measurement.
{"formula": "Co3CuGa4", "space_group": "P4/mmm", "property": "relaxed structure and formation energy", "method": {"name": "r²SCAN", "program": "dft", "known_error": "On magnetic metals in our tests, it missed measured formation enthalpies by 0.08 eV per atom and volumes by 2% on average. Its competing phases and elements may have used any of our builds. Put on one zero, their energies agreed within 0.13 meV per atom in nine of ten, but about one magnetic run in fifty ended in another state."}, "notes": ["A learned potential took the relaxation's first steps, and DFT finished it. No distortion of lower symmetry was looked for, except any that an order of spins or orbitals brings, so the crystal may be unstable against one.", "The hull is built from a list of measured and predicted phases of these elements, in the same method. Most of those were relaxed by a learned potential and then loosely by DFT, which in a few left the potential's cell as it was.", "In our tests the cohesive energies of 22 transition metals missed by 0.4 eV per atom on average, and a compound carries its elements' errors in proportion.", "The states at the Fermi level are averaged over about 0.1 eV.", "A label such as Co1 counts that element's sites, in the structure's order.", "The formation energy is relative to ferromagnetic fcc Co (lower in r²SCAN than its usual form), fcc Cu and α-Ga.", "Our list of phases has no other structure of this formula, so none was compared.", "r²SCAN puts the magnetic metals Cr, Fe and Co too low in energy beside many of their compounds, so one that has been made can seem unstable, most of all where that element is among its competing phases. In our tests, the formation energies of CoSb, Co₂P, Zr₂Co, HfCo₂, FeGe, FeSi and Cr₃Si lay about 0.1 to 0.2 eV per atom above measured ones, but those of Pt's alloys with Cr or Fe (CrPt₃, FePt, FePt₃ and Fe₃Pt) lay about as far below.", "r²SCAN can give a metal moments that are too large, or that the real one lacks, and can choose the wrong order."], "structure": {"cell": {"a": 2.874, "c": 11.645}, "sites": [["Co", "1a", 0, 0, 0], ["Co", "2g", 0, 0, 0.2437], ["Cu", "1b", 0, 0, 0.5], ["Ga", "2h", 0.5, 0.5, 0.1217], ["Ga", "2h", 0.5, 0.5, 0.3632]], "relaxed_in": "r²SCAN", "before_relaxation": {"source": "a calculated one from the Alexandria database", "space_group": "P4/mmm", "cell": {"a": 2.886, "c": 11.944}, "sites": [["Co", "1a", 0, 0, 0], ["Co", "2g", 0, 0, 0.2426], ["Cu", "1b", 0, 0, 0.5], ["Ga", "2h", 0.5, 0.5, 0.1214], ["Ga", "2h", 0.5, 0.5, 0.3629]]}}, "values": {"formation_energy_eV_per_atom": -0.138, "energy_above_hull_meV_per_atom": 43, "cohesive_energy_eV_per_atom": 3.82, "band_gap_eV": 0.0, "states_at_fermi_level_per_eV_per_atom": 0.3, "unenhanced_sommerfeld_coefficient_mJ_per_K2_per_mol_of_atoms": 0.71, "density_g_per_cm3": 8.96, "volume_Å3_per_atom": 12.03, "magnetic_order": "antiferromagnetic", "kind_of_order_is_decided_in_this_method": true, "net_moment_μB_per_formula_unit": 0.0, "dimensions_of_bonding": 3, "is_polar": false, "nearest_neighbours_Å": {"Co–Ga": 2.46, "Cu–Ga": 2.58}, "neighbours": {"Co1": "8 Ga at 2.48 Å and 6 Co (2 at 2.84 and 4 at 2.87 Å)", "Co2": "8 Ga (4 at 2.46 and 4 at 2.48 Å), 5 Co (1 at 2.84 and 4 at 2.87 Å) and 1 Cu at 2.99 Å", "Cu": "8 Ga at 2.58 Å, 4 Cu at 2.87 Å and 2 Co at 2.99 Å", "Ga1": "8 Co at 2.48 Å and 6 Ga (1 at 2.81, 1 at 2.83 and 4 at 2.87 Å)", "Ga2": "4 Co at 2.46 Å, 4 Cu at 2.58 Å and 5 Ga (1 at 2.81 and 4 at 2.87 Å)"}, "lowest_mixture_of_other_formulas": [{"formula": "CoGa", "space_group": "Pm-3m", "share_of_atoms": 0.661, "formation_energy_eV_per_atom": -0.189, "structure_is_from": "the Materials Project"}, {"formula": "CoCuGa3", "space_group": "P3m1", "share_of_atoms": 0.223, "formation_energy_eV_per_atom": -0.192, "structure_is_from": "our own calculations"}, {"formula": "Cu9Ga4", "space_group": "P-43m", "share_of_atoms": 0.116, "formation_energy_eV_per_atom": -0.118, "structure_is_from": "the Materials Project"}], "energy_above_that_mixture_meV_per_atom": 43}, "run_times": {"relaxation_and_ground_state": ["The learned potential PET-OMat, first guess at the structure, which DFT may not use (8 atoms): 8 s on 4 vCPUs (AMD EPYC).", "r²SCAN single point, 13 runs: from 8 s (8 atoms, 324 k-points, light settings) to 48 s (16 atoms, 216 k-points, spin-polarised, light settings) on 4 vCPUs (AMD EPYC), summing to 4.6 min.", "r²SCAN single point, 8 runs (spin-polarised): from 11 s (16 atoms, 200 k-points, light settings) to 40 s (32 atoms, 108 k-points, light settings) on 16 vCPUs (AMD EPYC), summing to 3.2 min.", "r²SCAN relaxation (8 atoms, 507 k-points, spin-polarised, 9 steps): 1.7 min on 16 vCPUs (AMD EPYC).", "r²SCAN single point, 2 runs (16 atoms, spin-polarised, light settings): 74 s (216 k-points) and 74 s (200 k-points) on 4 vCPUs (AMD EPYC).", "r²SCAN relaxation, 6 runs (spin-polarised): from 17 s (8 atoms, 864 k-points, 6 steps) to 35 s (16 atoms, 576 k-points, 5 steps) on 16 vCPUs (AMD EPYC), summing to 2.4 min.", "r²SCAN single point with band energies (16 atoms, 576 k-points, bands at 126 k-points, spin-polarised): 35 s on 16 vCPUs (AMD EPYC).", "Together these used 2.6 vCPU-hours."]}}